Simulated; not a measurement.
{"formula": "Au2Zn2In", "space_group": "I4/mmm", "property": "optical response and colour of a metal", "method": {"name": "r²SCAN", "program": "dft", "known_error": "In our tests on 21 metals, its reflectance near 633 nm missed the measured one by 4 percentage points in the median, but by 19 to 28 in copper, TiN and AuAl₂, and in an earlier test by 38 in VN."}, "notes": ["The spectrum is that of independent particles, without local fields or spin–orbit coupling. The free electrons' damping isn't calculated, but taken as 0.1 eV. The transitions between bands are smeared by 0.1 eV, and their lifetimes, which would smooth peaks and dips, are left out.", "A reflectance is a flat surface's at normal incidence, and the colour is that of its mirror reflection in daylight. They and ε are means over polarisations. The film is free-standing and has that mean ε, and the sunlight is AM1.5G. The sphere is far smaller than the wavelength, and a value for a range is a mean over photon energy.", "r²SCAN puts the filled d bands of Au too high, so any transitions from them begin too low, in a true metal by some tenths of an eV.", "The lowest plasmon is taken as the first energy at which ε₁ rises through zero with an ε₂ under 2, or under 5 if that zero is sharp. The strongest peak of energy loss can lie far higher. Over 8 eV ε₁ often grazes zero, so the plasmon can be many eV wide, and another zero could have counted. Its energy hasn't been tested against measurement."], "values": {"unscreened_plasma_energy_of_free_electrons_eV": 7.13, "least_unscreened_plasma_energy_over_polarisations_eV": 6.28, "polarisation_of_plasmon_and_onset": "across c", "lowest_plasmon_eV": 9.43, "interband_onset_eV": null, "reflectance_percent": {"450 nm": 76, "550 nm": 78, "633 nm": 76, "650 nm": 75}, "permittivity_at_633_nm": {"ε1": -20, "ε2": 22}, "interband_ε2": {"0.5 eV": 69, "0.75 eV": 65, "1 eV": 68, "1.25 eV": 34, "1.5 eV": 27, "2 eV": 21, "3 eV": 7.9, "5 eV": 4.0}, "plasmonic_quality_−ε1/ε2_at_633_nm": 0.92, "colour_CIELAB": {"L*": 90, "a*": -1, "b*": 1, "C*": 2}, "sunlight_absorbed_by_an_opaque_piece_percent": 22, "daylight_through_a_10_nm_film_percent": 19, "width_of_hyperbolic_range_eV": 0.0, "absorption_of_a_small_sphere_in_water_um2_per_um3": {"400 to 700 nm": 11, "700 to 1350 nm": 2.7}, "mean_interband_ε2_from_800_to_2500_nm": 53}, "structure": {"cell": {"a": 3.733, "c": 13.183}, "sites": [["Au", "4e", 0, 0, 0.3924], ["Zn", "4d", 0, 0.5, 0.25], ["In", "2a", 0, 0, 0]], "relaxed_in": "r²SCAN", "starting_structure": "a calculated one from the Alexandria database"}, "ground_state": {"method": "r²SCAN", "program": "dft", "energy_above_hull_meV_per_atom": 58, "magnetic_order": "none"}, "notes_on_the_results": {"notes": ["The free electrons' plasma energy is 7.13 eV (7.5 across c and 6.3 along c). The plasmon is given for light polarised across c, where the crystal conducts best. With the transitions between bands, the lowest plasmon lies at 9.43 eV, where that polarisation's ε₁ rises through zero and ε₂, with the free electrons' part, is 1.7.", "For light polarised across c, the ε₂ of the transitions between bands is already over 1 at 0.3 eV, the lowest energy that is looked at, so no onset is given. A clear window, in which it stays under 1 just above the plasmon, is looked for only where the plasmon lies under 5 eV.", "At 633 nm, by axis, ε is −29 + 19i across c and −4.1 + 29i along c. Depending on the polarisation, it reflects 83% across c and 62% along c, a contrast of 21 points.", "The absorption of a small sphere of it in water has no strong, clear peak between 0.5 and 5 eV, but rises to 125 μm² per μm³ by 5 eV. The sphere's plasmon needs ε₁ near −3.5 and a small ε₂."]}, "run_times": {"this_property": ["r²SCAN single point with independent-particle optics (5 atoms, 800 k-points, 400-point k-mesh for the optics, 68 bands, k·p interpolation between the k-points): 54 s on 4 vCPUs (AMD EPYC)."]}}